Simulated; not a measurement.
{"series": "Ions by the loss of X from CHX, in the gas", "what_changes": "the ligand X", "about": "These values are gathered from the members' own records, and the series may have further members that aren't given here. A pair of members is compared in the methods that have both. The methods disagree on it if two put it in opposite orders, each by more than any stated margin, and it's otherwise too close to tell if one is within that margin. Signs are counted likewise. A percentage is null where the mean size is within the margin. Agreement between methods doesn't show that they're right.", "quantities": [{"quantity": "the threshold at 0 K of dissociative attachment, with the electron on what is lost, in eV", "methods_and_checks": ["A threshold is the least energy that an electron has to bring for the parts at rest, with no barrier or resonance calculated, and a negative one means that the step gives out energy. Single points in PySCF, in a triple-zeta basis with diffuse functions (quadruple zeta for CCSD(T)), on ωB97X-D3(BJ) structures, with a shared spin–orbit shift and, unless the value is vertical, zero-point energy. A member may never have been made. Each ion has the lowest form that any start reached. Other isomers weren't searched for, and may lie lower. Thresholds of attachment aren't checked against measurements."], "members": [{"member": "e⁻ + CH2 → CH + H⁻ (X = H)", "ωB97M-V": 3.53, "PBE0-D3(BJ)": 3.92, "r²SCAN-D4": 4.01, "B2GP-PLYP-D3(BJ)": 3.81, "CCSD(T)": 3.56}, {"member": "e⁻ + CHCl → CH + Cl⁻ (X = Cl)", "note": "The methods disagree on the spin of CHCl: the triplet is lower in PBE0-D3(BJ), by up to 0.04 eV. The relaxed CHCl is taken as the singlet in every method. In the reference determinant of CCSD(T), CHCl is a mixture of spins (⟨S²⟩ is 0.42, against 0.00 for a pure singlet), which makes CCSD(T) less sure.", "ωB97M-V": 0.51, "PBE0-D3(BJ)": 0.6, "r²SCAN-D4": 0.75, "B2GP-PLYP-D3(BJ)": 0.41, "CCSD(T)": 0.42}, {"member": "e⁻ + CHBr → CH + Br⁻ (X = Br)", "note": "The methods disagree on the spin of CHBr: the triplet is lower in PBE0-D3(BJ), by up to 0.05 eV. The relaxed CHBr is taken as the singlet in every method. In the reference determinant of CCSD(T), CHBr is a mixture of spins (⟨S²⟩ is 0.43, against 0.00 for a pure singlet), which makes CCSD(T) less sure.", "ωB97M-V": 0.08, "PBE0-D3(BJ)": 0.18, "r²SCAN-D4": 0.34, "B2GP-PLYP-D3(BJ)": 0.01, "CCSD(T)": 0.01}, {"member": "e⁻ + CHI → CH + I⁻ (X = I)", "note": "The methods disagree on the spin of CHI: the triplet is lower in PBE0-D3(BJ) and r²SCAN-D4, by up to 0.25 eV. The relaxed CHI is taken as the singlet in every method. In the reference determinant of CCSD(T), CHI is a mixture of spins (⟨S²⟩ is 0.48, against 0.00 for a pure singlet), which makes CCSD(T) less sure.", "ωB97M-V": -0.31, "PBE0-D3(BJ)": -0.16, "r²SCAN-D4": -0.16, "B2GP-PLYP-D3(BJ)": -0.3, "CCSD(T)": -0.31}], "agreement": {"margin": 0.05, "all methods": {"on_each_member's_sign": {"agree": 3, "disagree": 0, "too_close_to_tell": 1}, "on_each_pair's_order": {"agree": 6, "disagree": 0}}, "PBE0-D3(BJ) against ωB97M-V": {"on_each_member's_sign": {"agree": 4, "disagree": 0}, "on_each_pair's_order": {"agree": 6, "disagree": 0}, "mean_difference": 0.183, "mean_absolute_difference_as_percent_of_the_mean_size": 16.5, "mean_absolute_difference_in_changes_between_members_as_percent_of_their_mean_size": 7.9}, "r²SCAN-D4 against ωB97M-V": {"on_each_member's_sign": {"agree": 4, "disagree": 0}, "on_each_pair's_order": {"agree": 6, "disagree": 0}, "mean_difference": 0.282, "mean_absolute_difference_as_percent_of_the_mean_size": 25.5, "mean_absolute_difference_in_changes_between_members_as_percent_of_their_mean_size": 8.5}, "B2GP-PLYP-D3(BJ) against ωB97M-V": {"on_each_member's_sign": {"agree": 3, "disagree": 0, "too_close_to_tell": 1}, "on_each_pair's_order": {"agree": 6, "disagree": 0}, "mean_difference": 0.03, "mean_absolute_difference_as_percent_of_the_mean_size": 10.4, "mean_absolute_difference_in_changes_between_members_as_percent_of_their_mean_size": 10.2}, "CCSD(T) against ωB97M-V": {"on_each_member's_sign": {"agree": 3, "disagree": 0, "too_close_to_tell": 1}, "on_each_pair's_order": {"agree": 6, "disagree": 0}, "mean_difference": -0.0325, "mean_absolute_difference_as_percent_of_the_mean_size": 4.3, "mean_absolute_difference_in_changes_between_members_as_percent_of_their_mean_size": 3.6}}}, {"quantity": "the threshold at 0 K of dissociative ionisation, in eV", "methods_and_checks": ["A threshold is the least energy that an electron has to bring for the parts at rest, with no barrier or resonance calculated, and a negative one means that the step gives out energy. Single points in PySCF, in a triple-zeta basis with diffuse functions (quadruple zeta for CCSD(T)), on ωB97X-D3(BJ) structures, with a shared spin–orbit shift and, unless the value is vertical, zero-point energy. A member may never have been made. Each ion has the lowest form that any start reached. Other isomers weren't searched for, and may lie lower. The check that follows covers only the members that are marked as within it. On 16 measured thresholds of dissociative ionisation (of halomethanes, three hydrides and three carbonyls), ωB97M-V is off by a mean of 0.25 eV (2.1%), which passes the limit of 3% that was set beforehand, as do its trends."], "members": [{"member": "e⁻ + CH2 → CH⁺ + H + 2 e⁻ (X = H)", "ωB97M-V": 14.96, "PBE0-D3(BJ)": 15.49, "r²SCAN-D4": 15.64, "B2GP-PLYP-D3(BJ)": 15.1, "CCSD(T)": 14.87}, {"member": "e⁻ + CHCl → CH⁺ + Cl + 2 e⁻ (X = Cl)", "note": "It's within the check. The methods disagree on the spin of CHCl: the triplet is lower in PBE0-D3(BJ), by up to 0.04 eV. The relaxed CHCl is taken as the singlet in every method. In the reference determinant of CCSD(T), CHCl is a mixture of spins (⟨S²⟩ is 0.42, against 0.00 for a pure singlet), which makes CCSD(T) less sure.", "ωB97M-V": 14.77, "PBE0-D3(BJ)": 15.11, "r²SCAN-D4": 15.27, "B2GP-PLYP-D3(BJ)": 14.7, "CCSD(T)": 14.53}, {"member": "e⁻ + CHBr → CH⁺ + Br + 2 e⁻ (X = Br)", "note": "It's within the check. The methods disagree on the spin of CHBr: the triplet is lower in PBE0-D3(BJ), by up to 0.05 eV. The relaxed CHBr is taken as the singlet in every method. In the reference determinant of CCSD(T), CHBr is a mixture of spins (⟨S²⟩ is 0.43, against 0.00 for a pure singlet), which makes CCSD(T) less sure.", "ωB97M-V": 13.98, "PBE0-D3(BJ)": 14.43, "r²SCAN-D4": 14.61, "B2GP-PLYP-D3(BJ)": 14.02, "CCSD(T)": 13.86}, {"member": "e⁻ + CHI → CH⁺ + I + 2 e⁻ (X = I)", "note": "It's within the check. The methods disagree on the spin of CHI: the triplet is lower in PBE0-D3(BJ) and r²SCAN-D4, by up to 0.25 eV. The relaxed CHI is taken as the singlet in every method. In the reference determinant of CCSD(T), CHI is a mixture of spins (⟨S²⟩ is 0.48, against 0.00 for a pure singlet), which makes CCSD(T) less sure.", "ωB97M-V": 13.28, "PBE0-D3(BJ)": 13.79, "r²SCAN-D4": 13.79, "B2GP-PLYP-D3(BJ)": 13.39, "CCSD(T)": 13.22}], "agreement": {"margin": 0.05, "all methods": {"on_each_member's_sign": {"agree": 4, "disagree": 0}, "on_each_pair's_order": {"agree": 6, "disagree": 0}}, "PBE0-D3(BJ) against ωB97M-V": {"on_each_member's_sign": {"agree": 4, "disagree": 0}, "on_each_pair's_order": {"agree": 6, "disagree": 0}, "mean_difference": 0.457, "mean_absolute_difference_as_percent_of_the_mean_size": 3.2, "mean_absolute_difference_in_changes_between_members_as_percent_of_their_mean_size": 10.8}, "r²SCAN-D4 against ωB97M-V": {"on_each_member's_sign": {"agree": 4, "disagree": 0}, "on_each_pair's_order": {"agree": 6, "disagree": 0}, "mean_difference": 0.58, "mean_absolute_difference_as_percent_of_the_mean_size": 4.1, "mean_absolute_difference_in_changes_between_members_as_percent_of_their_mean_size": 11.3}, "B2GP-PLYP-D3(BJ) against ωB97M-V": {"on_each_member's_sign": {"agree": 4, "disagree": 0}, "on_each_pair's_order": {"agree": 6, "disagree": 0}, "mean_difference": 0.055, "mean_absolute_difference_as_percent_of_the_mean_size": 0.6, "mean_absolute_difference_in_changes_between_members_as_percent_of_their_mean_size": 12.0}, "CCSD(T) against ωB97M-V": {"on_each_member's_sign": {"agree": 4, "disagree": 0}, "on_each_pair's_order": {"agree": 6, "disagree": 0}, "mean_difference": -0.128, "mean_absolute_difference_as_percent_of_the_mean_size": 0.9, "mean_absolute_difference_in_changes_between_members_as_percent_of_their_mean_size": 9.8}}}, {"quantity": "the threshold at 0 K of dissociative attachment, with the electron on what remains, in eV", "methods_and_checks": ["A threshold is the least energy that an electron has to bring for the parts at rest, with no barrier or resonance calculated, and a negative one means that the step gives out energy. Single points in PySCF, in a triple-zeta basis with diffuse functions (quadruple zeta for CCSD(T)), on ωB97X-D3(BJ) structures, with a shared spin–orbit shift and, unless the value is vertical, zero-point energy. A member may never have been made. Each ion has the lowest form that any start reached. Other isomers weren't searched for, and may lie lower. Thresholds of attachment aren't checked against measurements."], "members": [{"member": "e⁻ + CH2 → CH⁻ + H (X = H)", "ωB97M-V": 3.06, "PBE0-D3(BJ)": 3.11, "r²SCAN-D4": 3.16, "B2GP-PLYP-D3(BJ)": 3.13, "CCSD(T)": 3.09}, {"member": "e⁻ + CHCl → CH⁻ + Cl (X = Cl)", "note": "The methods disagree on the spin of CHCl: the triplet is lower in PBE0-D3(BJ), by up to 0.04 eV. The relaxed CHCl is taken as the singlet in every method. In the reference determinant of CCSD(T), CHCl is a mixture of spins (⟨S²⟩ is 0.42, against 0.00 for a pure singlet), which makes CCSD(T) less sure.", "ωB97M-V": 2.86, "PBE0-D3(BJ)": 2.73, "r²SCAN-D4": 2.79, "B2GP-PLYP-D3(BJ)": 2.73, "CCSD(T)": 2.75}, {"member": "e⁻ + CHBr → CH⁻ + Br (X = Br)", "note": "The methods disagree on the spin of CHBr: the triplet is lower in PBE0-D3(BJ), by up to 0.05 eV. The relaxed CHBr is taken as the singlet in every method. In the reference determinant of CCSD(T), CHBr is a mixture of spins (⟨S²⟩ is 0.43, against 0.00 for a pure singlet), which makes CCSD(T) less sure.", "ωB97M-V": 2.07, "PBE0-D3(BJ)": 2.05, "r²SCAN-D4": 2.14, "B2GP-PLYP-D3(BJ)": 2.05, "CCSD(T)": 2.07}, {"member": "e⁻ + CHI → CH⁻ + I (X = I)", "note": "The methods disagree on the spin of CHI: the triplet is lower in PBE0-D3(BJ) and r²SCAN-D4, by up to 0.25 eV. The relaxed CHI is taken as the singlet in every method. In the reference determinant of CCSD(T), CHI is a mixture of spins (⟨S²⟩ is 0.48, against 0.00 for a pure singlet), which makes CCSD(T) less sure.", "ωB97M-V": 1.37, "PBE0-D3(BJ)": 1.42, "r²SCAN-D4": 1.31, "B2GP-PLYP-D3(BJ)": 1.42, "CCSD(T)": 1.44}], "agreement": {"margin": 0.05, "all methods": {"on_each_member's_sign": {"agree": 4, "disagree": 0}, "on_each_pair's_order": {"agree": 6, "disagree": 0}}, "PBE0-D3(BJ) against ωB97M-V": {"on_each_member's_sign": {"agree": 4, "disagree": 0}, "on_each_pair's_order": {"agree": 6, "disagree": 0}, "mean_difference": -0.0125, "mean_absolute_difference_as_percent_of_the_mean_size": 2.7, "mean_absolute_difference_in_changes_between_members_as_percent_of_their_mean_size": 10.4}, "r²SCAN-D4 against ωB97M-V": {"on_each_member's_sign": {"agree": 4, "disagree": 0}, "on_each_pair's_order": {"agree": 6, "disagree": 0}, "mean_difference": 0.01, "mean_absolute_difference_as_percent_of_the_mean_size": 3.2, "mean_absolute_difference_in_changes_between_members_as_percent_of_their_mean_size": 10.9}, "B2GP-PLYP-D3(BJ) against ωB97M-V": {"on_each_member's_sign": {"agree": 4, "disagree": 0}, "on_each_pair's_order": {"agree": 6, "disagree": 0}, "mean_difference": -0.0075, "mean_absolute_difference_as_percent_of_the_mean_size": 2.9, "mean_absolute_difference_in_changes_between_members_as_percent_of_their_mean_size": 11.4}, "CCSD(T) against ωB97M-V": {"on_each_member's_sign": {"agree": 4, "disagree": 0}, "on_each_pair's_order": {"agree": 6, "disagree": 0}, "mean_difference": -0.0025, "mean_absolute_difference_as_percent_of_the_mean_size": 2.2, "mean_absolute_difference_in_changes_between_members_as_percent_of_their_mean_size": 9.7}}}]}